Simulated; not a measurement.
{"formula": "La5Pd2Ge5", "space_group": "C2/m", "property": "orbital make-up of the electronic states", "method": {"name": "r²SCAN, with Löwdin's projections of the states", "program": "our DFT code", "known_error": "In our tests on 61 crystals, our DFT code and VASP agreed within 0.05 eV on a centre and 1 point on a share nine times in ten, but another choice of orbitals often changes a share by 10 to 60% of itself, and typically moves a centre by 0.1 eV, or by 0.3 for an early metal's d and 0.7 for a metal's p."}, "notes": ["Our DFT code projects the states on free atoms' orbitals, made orthogonal by Löwdin's method, and our own script averages over energy, so counts and shares are approximate.", "A shell's centre is the mean energy of the middle 80% of its filled states, over all its element's atoms, and its marks are the means around their 10% and 90% points. Its count includes its share of the bonds, so a formally empty shell has one too.", "Energies are from the Fermi level, and states are counted down to −12 eV, or −17 for La 5d, Ge 4s and Ge 4p. A shell may have gaps between its marks, so its centre is a mean and needn't be a level. Weight in a distant band can pull a mark far out, and the centre too.", "Densities of states are of both spins, and are converged to about 5%, except beside narrow peaks and in dips. Those at the Fermi level are averaged over about 0.1 eV, so beside a steep edge they take in its tail.", "The rest of the states lies in shells that aren't named, such as most elements' outer s, or in no orbital, as between the atoms. Most metals' empty p shells aren't projected on, so their neighbours' counts and shares take in part of that weight.", "The d shell of La is wide enough to take in part of the neighbours' states, so its weight in the filled states and at the Fermi level can be too high.", "The f shell of La is empty in the free atom, so its count is mixed in from other states, and its weight in the filled states and at the Fermi level depends much on the projection."], "structure": {"cell": {"a": 15.802, "b": 4.439, "c": 11.574, "beta": 131.41}, "sites": [["La", "2a", 0, 0, 0], ["La", "4i", 0.1122, 0, 0.4186], ["La", "4i", 0.1943, 0, 0.818], ["Pd", "4i", 0.3564, 0, 0.7446], ["Ge", "2d", 0, 0.5, 0.5], ["Ge", "4i", 0.254, 0, 0.3135], ["Ge", "4i", 0.4408, 0, 0.1603]], "relaxed_in": "r²SCAN", "starting_structure": "a calculated one from the Alexandria database"}, "values": {"filled_shells": {"La 5d": {"electrons_per_atom": 2.0, "centre_eV": -2.16, "lower_mark_eV": -7.0, "upper_mark_eV": -0.4}, "La 4f": {"electrons_per_atom": 0.2, "centre_eV": -1.35, "lower_mark_eV": -4.4, "upper_mark_eV": -0.2}, "Pd 4d": {"electrons_per_atom": 9.2, "centre_eV": -3.28, "lower_mark_eV": -3.9, "upper_mark_eV": -2.0}, "Ge 4s": {"electrons_per_atom": 1.4, "centre_eV": -7.94, "lower_mark_eV": -9.0, "upper_mark_eV": -4.7}, "Ge 4p": {"electrons_per_atom": 2.9, "centre_eV": -1.76, "lower_mark_eV": -4.2, "upper_mark_eV": -0.4}}, "states_at_the_fermi_level_per_eV_per_atom": 0.51, "mean_states_per_eV_per_atom_in_ranges_from_the_fermi_level": {"−1.5 to 0 eV": 0.82, "−0.3 to 0 eV": 0.65, "0 to 0.3 eV": 0.27, "0 to 1.5 eV": 0.54}, "shares_at_the_fermi_level_percent": {"Ge 4p": 43, "La 5d": 34, "Pd 4d": 8, "La 4f": 6, "Ge 4s": 4, "the rest": 5}, "states_at_the_fermi_level_per_eV_per_atom_of_its_element": {"La 5d": 0.41, "La 4f": 0.076, "Pd 4d": 0.24, "Ge 4s": 0.052, "Ge 4p": 0.53}}, "ground_state": {"method": "r²SCAN", "program": "our DFT code", "energy_above_hull_meV_per_atom": 83, "magnetic_order": "none"}, "notes_on_the_results": {"notes": ["Within 1.5 eV of the Fermi level the density of states, per eV and atom and averaged over about 0.1 eV, is highest (1.09) at −0.70 eV. It stays above half of that from −1.78 to −0.03 eV, which reaches beyond those 1.5 eV. Within 1.5 eV of the Fermi level it is lowest (0.21) at +0.20 eV."]}, "run_times": {"this_property": ["Our DFT code, r²SCAN single point with density of states (12 atoms, 9×9×9 k-mesh, 16×16×16 k-mesh for the density of states): 6.2 min on 16 vCPUs (Intel Xeon)."]}}